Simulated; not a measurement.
{"formula": "ZnGaAlO4", "space_group": "Imma", "property": "point defect", "of": {"defect": "N on O's site", "site": ["O", "8i", 0.2298, 0.25, 0.0176]}, "method": {"name": "r²SCAN supercell at one k-point, searched from several starting structures in PBEsol, relaxed in VASP, given its energies by single points in our DFT code, corrected for its size, and set against HSE06's band edges", "program": "VASP 6.6.1 for the supercells' structures, with our DFT code for their energies, our DFT code for the band edges and the permittivity, and pydefect 0.10.1 for the correction", "known_error": "Twenty-four acceptors' levels were 0.26 eV from measured ones on average, and mostly too deep; formation energies were 0.5 eV off for Schottky and Frenkel pairs, nearly all in halides, and a like calculation of neutral oxygen vacancies was 0.8 eV off. All those tests but the oxygen vacancies' had VASP's energies for the supercells, and not our DFT code's. The cells weren't relaxed again in our DFT code, which would usually change the energies only slightly. A capture's relaxation and emission peak are more sensitive to that."}, "notes": ["N₂ and O₂ are taken as no richer than at 1000 K and 1 bar, and all else is at 0 K.", "The remaining notes are on the crystal's structure and ground state.", "The gap in r²SCAN is typically 20 to 30% too narrow, by our tests."], "values": {"host_band_gap_eV": 5.1, "stable_charges": null, "transition_levels": [{"charges": "+3/+2", "above_valence_band_eV": null, "below_conduction_band_eV": null}, {"charges": "+2/+1", "above_valence_band_eV": null, "below_conduction_band_eV": null}, {"charges": "+1/0", "above_valence_band_eV": null, "below_conduction_band_eV": null}, {"charges": "0/-1", "above_valence_band_eV": 2.17, "below_conduction_band_eV": 2.93}], "formation_energy_with_fermi_level_at_valence_band_top_eV": {"+3": null, "+2": null, "+1": null, "0": 3.06, "-1": 5.22}, "formation_energy_with_fermi_level_in_mid_gap_eV": 2.67, "growth_for_these_energies": {"favours_the_defect": "most", "chemical_potentials_from_elements_at_0_K_eV": {"N": -1.03, "O": -3.38}, "in_equilibrium_with": ["the phases into which the crystal would decompose, in its place", "N₂ gas at 1000 K and 1 bar", "elemental Zn", "solid ZnGa₂O₄ from the Materials Project", "solid GaN from the Materials Project"]}, "unpaired_electrons": {"+3": null, "+2": null, "+1": null, "0": 1, "-1": 0}, "capture_of_a_carrier": {"charge_before": 0, "captures": "electron", "zero_phonon_line_eV": 2.94, "relaxation_energy_eV": 1.07, "mean_phonon_energy_meV": 67, "huang_rhys_factor": 15.9, "classical_barrier_to_nonradiative_capture_eV": 0.82, "emission_peak_if_radiative_eV": 1.87, "emission_width_at_300_K_eV": 0.68}}, "structure": {"cell": {"a": 5.76, "b": 5.835, "c": 8.22}, "sites": [["Zn", "4e", 0, 0.25, 0.6266], ["Ga", "4a", 0, 0, 0], ["Al", "4c", 0.25, 0.25, 0.25], ["O", "8h", 0, 0.0309, 0.2414], ["O", "8i", 0.2298, 0.25, 0.0176]], "relaxed_in": "r²SCAN", "starting_structure": "a calculated one from the Alexandria database"}, "ground_state": {"method": "r²SCAN", "program": "our DFT code", "energy_above_hull_meV_per_atom": 8, "magnetic_order": "none"}, "notes_on_the_results": {"notes": ["Charges from +3 to −1 were calculated, in a supercell of 84 atoms whose images lie 10.0 Å apart. There, at one mean-value k-point, away from Γ, VASP relaxed 21 defect structures with PBEsol, and then, with r²SCAN, the best at each charge that the defect held. A relaxation stops, often at its first step in the second functional, once it is predicted to gain under 4 meV more in the first or 8 meV in the second, and that gain is counted. One that runs out of steps may have up to 50 meV left. The size correction (after Kumagai and Oba) uses a static permittivity of 9.4 to 9.7 by axis. Of two sites it is on the one that is lowest at a charge of −1, by 0.18 eV in PBEsol. Its other charges were started only there, and on another site its levels may differ.", "Aligned by the mean electrostatic potential, HSE06's valence-band top lies 0.88 eV below r²SCAN's, and its conduction-band bottom 0.29 eV above r²SCAN's, whose gap is 3.93 eV with the supercell's settings. Unless it is said below, a deep level stays put while those edges move, so its depth changes by that edge's shift.", "The formation energies and levels are from single points in our DFT code with r²SCAN, at the same k-point, on the structures that VASP relaxed: the perfect cell's and the defect's at charges of +3, +2, +1, 0 and −1. The elements' energies are our DFT code's too, as the chemical potentials are. The structures, the spins, the orbitals that decide which states count and the relaxation that follows a capture are VASP's. So are r²SCAN's own gap and band edges above, and the energy by which the perfect crystal traps a carrier, which therefore compares only roughly with the energies here.", "At a charge of −1, it has 1 Zn at 1.89 Å, 1 Al at 1.89 Å and 2 Ga at 1.90 Å, where O had 1 Al at 1.91 Å, 1 Zn at 1.96 Å and 2 Ga at 1.98 Å. At a charge of 0, with one unpaired electron and 57% of the atoms' spin on one N, it has 1 Zn at 1.90 Å, 1 Al at 1.93 Å and 2 Ga at 2.03 Å, where O had 1 Al at 1.91 Å, 1 Zn at 1.96 Å and 2 Ga at 1.98 Å. At a charge of +1, with two unpaired electrons and 57% of the atoms' spin on one N, it has 1 Zn at 1.94 Å, 1 Al at 1.97 Å and 2 Ga at 2.15 Å, where O had 1 Al at 1.91 Å, 1 Zn at 1.96 Å and 2 Ga at 1.98 Å. At a charge of +2, with one unpaired electron and 65% of the atoms' spin on one N, it has 1 O at 1.45 Å, 1 Al at 1.93 Å and 1 Zn at 1.99 Å, where O had 1 Al at 1.91 Å, 1 Zn at 1.96 Å and 2 Ga at 1.98 Å (of which 2 Ga are now 2.29 to 2.92 Å away), and lies 0.8 Å off the site. At a charge of +3, it has 2 O at 1.40 to 1.60 Å, 1 Al at 1.84 Å and 1 Ga at 2.14 Å, where O had 1 Al at 1.91 Å, 1 Zn at 1.96 Å and 2 Ga at 1.98 Å (of which 1 Zn is now 3.28 Å away and 1 Ga is now 3.20 Å away), and lies 1.5 Å off the site, and one Al atom has moved 0.8 Å away from the defect's site.", "These energies put the crystal 8 meV per atom above its competing phases of other formulas, which is within the functional's error, so it is taken as level with them, which narrows the chemical potentials' range or fixes them.", "At a charge of 0 the defect can capture an electron from the conduction-band bottom, which frees 2.94 eV. The atoms then move, by 1.6 amu^½ Å in mass-weighted distance, and give 1.07 eV to phonons, so the emission peaks at 1.87 eV. Of that relaxation, 0.37 eV is the correction for the cell's size, mostly for the ions' polarisation beyond it. The motion and its forces are only those within the cell. By the forces that set off that motion, the phonons' mean energy is 67 meV, and so the Huang–Rhys factor is 16. That makes the band 0.63 eV wide at half its height in the cold, and 0.68 eV at 300 K. The two states' parabolas cross 0.82 eV up, which is the classical barrier to capture without light. Any error in HSE06's gap passes into these energies. Stiff modes rule the phonons' mean energy, so the Huang–Rhys factor is a lower bound. In our tests in GaN, this method's emission peaks were 0.15 to 0.9 eV too low.", "This method gives each carrier all of its band edge's move from r²SCAN to HSE06, or none of it, though a carrier may really take a part. Carriers that several atoms near the defect share are given none, which may leave the calculated state too low at a charge of +2, +1 and 0. So the energy at a charge of +1 turns on that, and isn't settled. That leaves the list of stable charges and the levels (+2/+1) and (+1/0) unsettled.", "The size correction reaches 1.8 eV, so the energy at a charge of +3 is less sure. By this method, the last hole at a charge of +3 is bound hardly more deeply, if at all, than one that traps itself in the perfect crystal, which gains 0.31 eV with its self-interaction avoided. So it may belong or pass to the host, and that charge may not be stable. Each charge's spin was chosen at a k-point that splits degenerate levels, and in PBEsol unless another came close there, so a higher one may be the true one. Only the nearest neighbours are listed, so longer bonds may be left out. HSE06 often makes so wide a gap too narrow, by a few tenths of an eV or, in the widest, by over 2 eV, so levels may lie further from one edge or both than is given, and one just inside the true gap may be missed. The edges' error also passes into the formation energies of charged states, and of those with a shallow or localised carrier.", "With two or more holes, this defect may have a lower structure than the search found, since the atoms around it can then bond or move in more ways than were tried. So the values that this is likeliest to change aren't given, and the others are for the structures that were found."]}, "run_times": {"this_property": ["Our DFT code, r²SCAN single point (14 atoms, 4×4×4 k-mesh): 5 s on 4 vCPUs (Intel Xeon 6975P-C).", "Our DFT code, HSE06 single point with band energies (14 atoms, 48 k-points, bands at 2 k-points): 25 s on 16 vCPUs (Intel Xeon).", "Our DFT code, r²SCAN single point with band energies (14 atoms, 5×5×5 k-mesh, bands at 4 k-points): 9 s on 4 vCPUs (Intel Xeon 6975P-C).", "Our DFT code, r²SCAN DFPT Γ-point phonons, permittivity and Born charges with their ground state (14 atoms, 4×4×4 k-mesh, further k-points of its own for the field's response): 63 s on 4 vCPUs (Intel Xeon 6975P-C).", "pydefect, finite-size charge corrections, 25 runs: 2 to 4 s each on 4 vCPUs, summing to 87 s.", "Our DFT code, r²SCAN single point, 6 runs (84 atoms, 1 k-point): from 24 s (charged cell) to 55 s (spin-polarised, charged cell) on 4 vCPUs (Intel Xeon), summing to 3.7 min.", "Its runs, timed or not, include those on the perfect crystal, and any on an element, but not those behind its hull of competing phases."]}}